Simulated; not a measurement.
{"formula": "Fe3Se4", "space_group": "C2/m", "property": "magnetic ground state among collinear orders", "method": {"name": "r²SCAN", "program": "dft", "known_error": "On metals of V to Ni other than oxides and halides in our tests, it told rightly whether a magnet has a net moment or is an antiferromagnet in 82 of 96, made strong magnets' net moments 14% too large on average, and gave moments to 13 of 22 that have no magnetic order. Its competing phases and elements may have used one too. Put on one zero, their energies agreed within 0.13 meV per atom in nine of ten, but about one magnetic run in fifty ended in another state."}, "notes": ["The moments are spins alone, and a site's is that within a sphere whose radius is about 0.4 of its atom's shortest bond.", "A label such as Fe1 counts that element's sites, in the structure's order.", "A real form can lie above another if it is made at high pressure or temperature. DFT can also misrank two forms, as r²SCAN puts rutile above anatase, and hcp Co above bcc.", "Without a U, r²SCAN can turn an insulating sulfide or selenide with moments into a metal, as r²SCAN did GaV₄S₈ in our tests, though most such metals had no gap in HSE06 either.", "r²SCAN can give a metal moments that are too large, or that the real one lacks, and can choose the wrong order."], "caution": "Some of these results are doubtful; see the notes after them.", "values": {"magnetic_order": "antiferromagnetic", "kind_of_order_is_decided_in_this_method": true, "net_moment_μB_per_formula_unit": 0.0, "site_moments_μB": {"Fe1": [3.27, -3.27], "Fe2": [3.11, -3.11], "Se1": [0.09, -0.09]}, "list_of_orders": [{"order": "spins opposed in none of the Fe2–Fe2 pairs at 2.69 Å, all of the Fe1–Fe2 pairs at 2.83 Å and none of the Fe2–Fe2 pairs at 5.28 Å", "energy_meV_per_magnetic_atom": -193}, {"order": "spins opposed in none of the Fe2–Fe2 pairs at 2.69 Å, all of the Fe1–Fe2 pairs at 2.83 Å and all of the Fe2–Fe2 pairs at 5.28 Å", "energy_meV_per_magnetic_atom": -193}, {"order": "the ground state's order (spins opposed in half of the Fe2–Fe2 pairs at 2.69 Å, none of the Fe1–Fe2 pairs at 2.83 Å and half of the Fe2–Fe2 pairs at 5.28 Å)", "energy_meV_per_magnetic_atom": -129}, {"order": "spins opposed in all of the Fe2–Fe2 pairs at 2.69 Å, half of the Fe1–Fe2 pairs at 2.83 Å and all of the Fe2–Fe2 pairs at 5.28 Å", "energy_meV_per_magnetic_atom": -48}, {"order": "parallel spins", "energy_meV_per_magnetic_atom": 0}]}, "measured": ["Measured: saturation moment per atom 0.1671 μB (powder, experimental value quoted from Tewari 2020).", "Measured: saturation moment per atom 0.1286 μB (powder, experimental value quoted from Lambert-Andron 1969)."], "structure": {"cell": {"a": 14.853, "b": 3.445, "c": 7.17, "beta": 128.33}, "sites": [["Fe", "2a", 0, 0, 0], ["Fe", "4i", 0.227, 0, 0.3106], ["Se", "4i", 0.1226, 0, 0.4731], ["Se", "4i", 0.3764, 0, 0.0098]], "relaxed_in": "r²SCAN", "starting_structure": "a measured one from the Crystallography Open Database"}, "ground_state": {"method": "r²SCAN", "program": "dft", "energy_above_hull_meV_per_atom": 83}, "notes_on_the_results": {"notes": ["By their coarse meshes of k-points, the list's energies can be several meV off.", "The crystal's relaxation moved far from the starting structure.", "Its volume ends 16% larger and its cell's a ends 17% longer than in the measured structure from which it began, which is beyond the usual error.", "Another structure of this formula, one built by analogy with a form of Co₃Se₄, in space group Fd-3m, lies 26 meV per atom below the crystal.", "Another structure of this formula, a measured one (COD 1527086) in space group C2/m too but with its atoms arranged differently, lies 13 meV per atom above the crystal.", "Spins are parallel out to 2.65 Å, and opposed in half of the Fe2–Fe2 pairs at 2.92 Å and in all of the Fe1–Fe1 pairs at 3.45 Å.", "This is the lowest state found from 31 collinear starts. The list's distances and energies, per Fe, are from rougher runs with fewer k-points, on one structure from earlier in the search, far from the final one. With the two compared states relaxed and with the full k-points, this state lies 162 meV per Fe below parallel spins. The order that is lowest in the list ends 5.0 meV per Fe above this one. The list leaves out further states, from −70 up.", "In its magnetic order, a distortion strains the crystal by up to 0.3% and shifts atoms by up to 0.04 Å, which is averaged out in the structure that is given. Before that averaging, Fe2 has 5 Se at 2.45 to 2.52 Å."]}}